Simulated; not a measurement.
{"formula": "CaBi2PdO6", "space_group": "R3", "property": "piezoelectric response", "method": {"name": "r²SCAN, from the Berry phases and stresses of strained cells, the Born charges and the vibrations at Γ, at 0 K", "program": "dft", "known_error": "In our tests of r²SCAN on three crystals like wurtzite, d₃₃ was 2 to 20% from the measured one, and a soft crystal's coefficients, or those whose electrons' and atoms' parts largely cancel, can be much further off."}, "notes": ["The coefficients are the independent ones of one domain, in Voigt's notation, with x along a and y in the plane of a and b. e is for a held strain, and d for a free crystal. Both change sign in the inverted crystal.", "The values leave out spin–orbit coupling.", "The remaining notes are on the crystal's structure and ground state.", "In our tests on compounds of Rh, Ir, Pd, Pt or Au with oxygen or a halogen, the gap in r²SCAN was typically 30 to 50% narrower than HSE06's, which may itself be too wide."], "caution": "Some of these results are doubtful; see the notes after them.", "structure": {"cell": {"a": 5.8, "c": 14.47}, "sites": [["Ca", "3a", 0, 0, 0], ["Bi", "3a", 0, 0, 0.2189], ["Bi", "3a", 0, 0, 0.7254], ["Pd", "3a", 0, 0, 0.5151], ["O", "9b", 0.0062, 0.4121, 0.7779], ["O", "9b", 0.0457, 0.7636, 0.602]], "relaxed_in": "r²SCAN", "starting_structure": "a calculated one from the Alexandria database"}, "values": {"largest_longitudinal_e_C_per_m2": 4.72, "largest_longitudinal_d_pC_per_N": null, "largest_shear_d_pC_per_N": null, "size_of_hydrostatic_d_pC_per_N": 20.6, "largest_longitudinal_g_mV_m_per_N": 113, "largest_thickness_coupling_k2_percent": 29.1, "largest_shear_thickness_coupling_k2_percent": 62.5, "largest_clamped_film_e31f_C_per_m2": 7.78, "largest_harvesting_figure_GPa": 74.5, "e_C_per_m2": {"e11": -2.08, "e14": -1.42, "e15": -2.35, "e22": -2.14, "e31": -2.08, "e33": -1.82}, "d_pC_per_N": null, "elastic_constants_GPa": {"C11": 157, "C12": 122, "C13": 62.7, "C33": 114, "C44": 42.0, "C14": -9.0, "C15": -17.9}}, "ground_state": {"method": "r²SCAN", "program": "dft", "energy_above_hull_meV_per_atom": 58, "magnetic_order": "none"}, "notes_on_the_results": {"notes": ["Strain coefficients, for a free crystal, as calculated but too unsure to count: d₁₁ = −208, d₁₄ = −240, d₁₅ = −174, d₂₂ = −138, d₃₁ = −5.2 and d₃₃ = −10.2 pC/N.", "The longitudinal e is largest in size along (x, y, z) = (−0.63, −0.63, 0.46), at −4.72 C/m². Of that, −0.14 comes from the electrons with the atoms held, and −4.58 from the atoms' shifts.", "A plate's most nearly longitudinal thickness vibration has a coupling k² of up to 29.1%, with the plate's normal along (x, y, z) = (−0.28, 0.75, 0.60). Along it, the static permittivity with the cell held is 40.1, and the stiffness against stretching is 133 GPa. A shear thickness vibration's k² is up to 62.5%, with the normal along (x, y, z) = (0.08, 0.97, 0.24). Its motion is along (x, y, z) = (0.97, 0.06, −0.22), with an e of 2.78 C/m² in size and a stiffness at zero field of 10.9 GPa. The static permittivity along that normal is 47.8.", "In a film that its substrate holds in the plane, the transverse coefficient e₃₁,f, which is the charge on its faces for a stretch in the plane, is up to 7.78 C/m² in size, with the film's normal along (x, y, z) = (0.04, 0.83, 0.56). With that normal, e₃₁,f is +7.78 C/m² for a stretch along (x, y, z) = (0.84, 0.28, −0.47), against +3.85 for one across that. Of the +7.78, +0.38 comes from the electrons with the atoms held, and +7.40 from the atoms' shifts, to which the vibration at 66 cm⁻¹ (75% Bi and 15% O, by kinetic energy) gives +4.92. The harvesting figure e₃₁,f²/ε is up to 74.5 GPa, with the normal along (x, y, z) = (−0.35, 0.93, 0.13), where e₃₁,f is 6.86 C/m² in size and the film's relative permittivity is 71.3.", "The strain coefficients d are too unsure to count one by one, since together they would change by more than a quarter with C₁₁, C₂₂, … C₆₆ each 1 GPa stiffer and the vibrations stiffer by their likely error. Most of that change comes from the vibrations, the lowest of which is at 66 cm⁻¹. So stiffened, the largest longitudinal d would be 173 pC/N and the largest shear coefficient would be 353 pC/N. A plate's largest voltage coefficient g is less sensitive, and is 113 mV m/N in size, with the field along (x, y, z) = (−0.28, 0.82, 0.49). The hydrostatic coefficient, which is the polarisation that an equal pressure on all sides gives, is less sensitive, and is 20.6 pC/N in size. For a field along the polar axis, in whichever sense gives the larger result, the least of the three principal strain coefficients is 5.2 pC/N, so the crystal swells in every direction.", "Those oversensitive figures came out as follows: the largest longitudinal d 269.2 pC/N and the largest shear coefficient 549.9 pC/N."]}, "run_times": {"this_property": ["r²SCAN DFPT Γ-point phonons, permittivity and Born charges with their ground state (10 atoms, 5×5×5 k-mesh, further k-points of its own for the field's response): 28 s on 16 vCPUs (AMD EPYC).", "r²SCAN single point with Berry-phase polarisation, 5 runs (10 atoms, 6×6×6 k-mesh): 22 to 55 s each on 4 vCPUs (Intel Xeon), summing to 3.8 min.", "Together these used 23 vCPU-minutes."]}}